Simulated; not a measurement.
{"formula": "CsBiSe2", "space_group": "R-3m", "property": "refractive index and optical absorption", "method": {"name": "r²SCAN with spin–orbit coupling, by independent particles, with the shift that would give HSE06's gap without the coupling, and without excitons, local fields or phonons", "program": "dft", "known_error": "In our tests it missed 15 measured gaps of compounds of Tl, Pb or Bi by 0.4 eV on average, mostly too low, and eight refractive indices were 4% too high."}, "notes": ["Each transition is smeared by 0.1 eV, which limits how well an onset is placed.", "The remaining notes are on the crystal's structure and ground state.", "Without spin–orbit coupling, the gap in r²SCAN+rVV10 of a compound of Pb, Bi or Po can be far wider than the real one, as it is in PbTe and Bi₂Te₃.", "With spin–orbit coupling a gap in r²SCAN+rVV10 is usually too narrow, so it needn't be nearer the real one than the gap without."], "caution": "The crystal's structure or ground state is in some doubt; see the notes after the results.", "structure": {"cell": {"a": 4.303, "c": 25.093}, "sites": [["Cs", "3a", 0, 0, 0], ["Bi", "3b", 0, 0, 0.5], ["Se", "6c", 0, 0, 0.2315]], "relaxed_in": "r²SCAN+rVV10", "starting_structure": "a calculated one from the Alexandria database"}, "values": {"refractive_index_at_long_wavelengths": 3.09, "electronic_permittivity": 9.55, "refractive_index_at_589_nm": 3.71, "refractive_index_at_589_nm_by_polarisation": {"across c": 3.9, "along c": 3.34}, "birefringence_at_long_wavelengths": 0.344, "birefringence_at_589_nm": 0.561, "abbe_number": null, "onset_of_direct_absorption_at_1_per_μm_eV": 1.57, "onset_above_band_gap_eV": 0.4, "onset_of_direct_absorption_at_10_per_μm_eV": 1.83, "direct_absorption_at_589_nm_per_μm": 17, "efficiency_of_an_ideal_solar_cell_0.5_μm_thick_by_direct_absorption_percent": 21.4}, "ground_state": {"method": "r²SCAN+rVV10", "program": "dft", "energy_above_hull_meV_per_atom": 0, "magnetic_order": "none"}, "notes_on_the_results": {"notes": ["Every transition is moved up by 0.30 eV, which without the coupling would make the least direct gap 2.07 eV, as in HSE06. The coupling narrows r²SCAN's least direct gap by 0.56 eV, to 1.21 eV, which the shift makes 1.51 eV. It narrows r²SCAN's band gap by 0.50 eV, and the same change turns the 1.66 eV in HSE06 into 1.17 eV.", "Some polarisation reaches 1 per μm at 1.55 eV, and at 1.70 eV all of them do, a spread of 0.15 eV. By axis, it is first reached at 1.55 eV across c and 1.70 eV along c.", "Up to 9 eV, the mean ε₂, smoothed by 0.1 eV, has peaks of 15 at 3.3 eV and 12 at 4.6 eV.", "Light of 589 nm lies above the direct gap, so the index there is the real part of a complex one, which we haven't tested and which can change fast with the wavelength. The mean index doesn't rise from 656 nm to 486, where it is 3.92 and 3.64, so it has no Abbe number.", "Sunlight (AM1.5G) offers 41.5 mA/cm² above the band gap of 1.17 eV, of which a film 500 nm thick on a mirror, with no reflection at its front, absorbs 26.9 by direct transitions. With only the radiative loss of a perfect absorber with that gap, a film's efficiency would be 21.4%. With so indirect a gap a real film also absorbs with a phonon's help, as silicon does, and could be far more efficient.", "Without the coupling, by the same functional and shift, absorption would reach 1 per μm at 2.22 eV, which is 0.56 eV above its band gap of 1.66 eV; at 589 nm the absorption would be 0.19 per μm and the index 3.47; a film's efficiency would be 13.5%.", "The remaining notes are on the crystal's structure and ground state.", "Learned potentials relaxed some other structures of this formula and put them higher, and DFT didn't calculate them, so one may still be lower."]}, "run_times": {"this_property": ["r²SCAN single point, 2 runs (4 atoms): 5 s (81 k-points) and 9 s (338 k-points) on 4 vCPUs.", "r²SCAN single point with band energies, 3 runs (4 atoms, 81 k-points): from 5 s (bands at 22 k-points) to 6 s (bands at 11 k-points) on 4 vCPUs, summing to 17 s.", "HSE06 single point with band energies (4 atoms, 196 k-points, bands at 3 k-points): 21 s on 16 vCPUs (AMD EPYC).", "r²SCAN+SOC single point with band energies (4 atoms, 81 k-points, with a search for the band edges over many further k-points): 6 s on 16 vCPUs (AMD EPYC).", "r²SCAN+SOC single point with independent-particle optics (4 atoms, 256 k-points, 16,384-point k-mesh for the optics, 104 bands): 6.2 min on 16 vCPUs (AMD EPYC).", "r²SCAN single point with independent-particle optics (4 atoms, 256 k-points, 16,384-point k-mesh for the optics, 52 bands): 38 s on 16 vCPUs (AMD EPYC).", "r²SCAN single point with independent-particle optics (4 atoms, 196 k-points, 52 bands, k·p interpolation between the k-points): 19 s on 4 vCPUs (AMD EPYC).", "Together these used 2.0 vCPU-hours."]}}